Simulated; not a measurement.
{"material": "amorphous Ta₅₄Ge₂₆Ti₂₀ oxide", "nominal_atomic_percent": {"Ge": 7.95, "O": 69.42, "Ta": 16.51, "Ti": 6.12}, "how_its_cells_were_made": "The learned potential PET-MAD-S 1.6 cooled 6 melts of about 99 atoms (starting temperature 3900 to 4400 K) at 85 to 97 K/ps, with its pressure corrected to DFT's, to 45% of their starting temperature, and then to 300 K in a few ps. VASP, in r²SCAN+rVV10 without spin, then relaxed each glass's atoms and volume at 0 K. Springs kept the hot anions from pairing. So fast a quench leaves more disorder than a real glass has, and the composition may really crystallise or unmix.", "cell": "Number 5 of 6. One cell's values scatter about the glass's.", "atoms_in_the_cell": {"Ge": 7, "O": 71, "Ta": 18, "Ti": 6}, "structure": {"method": "A learned potential's quench, last relaxed in r²SCAN+rVV10 by our DFT code.", "cubic_cell_side_angstrom": 11.286, "positions_angstrom": {"Ge": [[11.14, 5.62, 5.95], [4.29, 4.95, 5.66], [3.92, 7.67, 7.04], [5.7, 10.25, 6.71], [5.74, 3.61, 8.03], [2.13, 9.3, 1.36], [1.37, 6.88, 8.34]], "O": [[9.52, 3.91, 9.27], [8.46, 10.09, 9.99], [9.11, 3.15, 1.4], [8.85, 1.3, 8.54], [7.63, 10.33, 3.75], [4.97, 6.19, 0.06], [4.36, 3.77, 6.96], [5.9, 5.61, 5.58], [10.2, 10.14, 7.55], [4.11, 1.89, 2.12], [2.49, 8.16, 7.95], [7.71, 2.74, 10.85], [8.06, 1.99, 6.28], [7.44, 9.99, 6.38], [8.01, 7.2, 6.63], [7.89, 4.13, 4.42], [10.45, 7.55, 2.26], [2.34, 5.44, 8.36], [9.52, 0.22, 4.96], [10.59, 2.71, 4.46], [11.24, 10.1, 3.19], [2.75, 4.94, 11.03], [0.86, 9.06, 5.51], [0.96, 3.47, 10.23], [0.04, 6.6, 4.55], [6.62, 0.94, 1.26], [7.94, 5.47, 1.19], [10.79, 2.51, 7.09], [5.94, 1.94, 8.42], [0.01, 6.7, 7.3], [9.75, 0.87, 10.92], [4.96, 10.39, 3.09], [3.05, 8.16, 0.38], [0.84, 0.55, 6.19], [6.65, 8.03, 10.26], [2.95, 10.8, 1.4], [2.0, 2.25, 4.27], [9.85, 4.88, 3.02], [3.07, 0.17, 8.23], [5.15, 7.05, 8.13], [9.27, 7.77, 11.27], [4.64, 7.44, 2.38], [8.74, 10.44, 1.29], [5.59, 10.55, 8.4], [1.93, 2.68, 7.82], [0.32, 0.39, 9.19], [8.3, 6.65, 4.25], [5.67, 0.4, 5.68], [4.71, 0.09, 10.87], [6.11, 9.69, 1.0], [4.47, 9.1, 6.24], [7.62, 8.02, 2.04], [9.68, 9.0, 4.72], [1.29, 6.33, 1.11], [7.32, 4.21, 7.41], [1.08, 4.39, 5.77], [0.55, 9.15, 0.55], [7.51, 1.86, 3.68], [6.33, 8.23, 4.55], [1.39, 3.34, 1.82], [5.07, 4.57, 9.31], [10.48, 5.27, 0.21], [9.57, 1.15, 2.52], [1.93, 8.38, 2.87], [3.67, 2.35, 9.8], [9.59, 4.81, 6.37], [7.54, 5.5, 9.9], [0.57, 7.23, 9.84], [3.37, 6.43, 5.89], [4.08, 3.86, 4.35], [3.26, 5.03, 2.36]], "Ta": [[4.84, 0.17, 1.52], [10.85, 10.37, 5.9], [2.99, 3.16, 2.95], [8.43, 1.37, 0.82], [9.44, 10.6, 3.06], [9.13, 2.96, 7.66], [5.9, 8.73, 2.78], [8.68, 4.37, 10.97], [3.42, 6.43, 1.12], [8.91, 6.45, 2.45], [7.74, 5.46, 5.78], [11.13, 7.42, 0.27], [7.79, 9.04, 0.09], [5.89, 6.36, 9.76], [4.61, 0.74, 9.18], [7.48, 0.68, 5.09], [9.14, 3.13, 3.38], [2.57, 3.81, 9.35]], "Ti": [[0.41, 8.28, 3.88], [9.77, 11.27, 9.28], [0.98, 4.49, 0.5], [0.74, 2.62, 5.56], [7.96, 8.48, 5.36], [1.45, 0.94, 7.95]]}}, "density": {"method": "The volume that VASP's r²SCAN+rVV10 gave after the learned potential's quench.", "known_error": "It was 4% from the measured density (root mean square) in 45 oxide glasses and dense films.", "g_per_cm3": 5.99}, "thermal_conductivity": {"method": "Calculated by the harmonic theory of Allen and Feldman, in r²SCAN+rVV10 without spin, by our plane-wave PAW DFT code. That relaxed the cell's atoms again at its volume, to 0.003 eV/Å, and found its force constants by perturbation theory, at 500 eV and Γ. They were interpolated to 4×4×4 wavevectors, with the long-ranged forces of the Born charges. A mode's diffusivity sums its couplings to the others by the heat flux, and we gave that sum's delta function a Gaussian's standard deviation of 1.1 meV, which is four spacings of the lower half of the modes. The modes have Bose–Einstein statistics, and the structure is frozen at every temperature. Anharmonicity, the long free paths of sound waves, any electrons' heat and a film's interfaces are left out.", "known_error": "It usually reads low, and it failed its check on films. For about 55 bulk oxide glasses at room temperature, it gave a median 0.8 of the measured value, and 0.65 to 1.1 for eight in ten. About a quarter of those were measured as diffusivities, which we multiplied by our own heat capacities. For 19 oxide and nitride films the median was 0.8 too, but that range was 0.5 to 1.6, and it predicted the changes between one laboratory's films no better than assuming none. In–Zn and In–Ga–Zn oxides read 0.45 to 0.75, and no oxide of Hf or Zr could be checked. Other temperatures are nearly unchecked, and the cold values can be much lower still, as Si₃N₄'s was at 100 K.", "cautions": ["Some of these results are doubtful; see the notes after them."], "at_300_k_w_per_m_k": 0.65, "along_x_y_and_z_at_300_k_w_per_m_k": [0.613, 0.669, 0.666], "by_temperature_w_per_m_k": {"100 K": 0.35, "150 K": 0.464, "200 K": 0.546, "250 K": 0.605, "300 K": 0.65, "400 K": 0.709, "500 K": 0.743, "600 K": 0.765}, "notes_on_the_results": {"cautions": ["In this cell, some interpolated modes away from Γ are imaginary, and are left out."]}}, "dielectric_response": {"method": "Perturbation theory in r²SCAN+rVV10 by our DFT code, on a shifted 2×2×2 mesh, with the ions' part from the harmonic modes at Γ. One soft mode can dominate that part in a cell.", "known_error": "These weren't themselves checked against measurements. In 356 oxide cells both constants were a median 2% above those of a method in VASP, whose static constant erred by about 25% against measured oxides. That one was 1.6 to 1.8 times too high for five of nine films with much La or Zr, and only 0.4 to 0.6 of the four highest measured constants, those of Nb₂O₅, SrTa₂O₆, LaLuO₃ and a bismuth borate.", "electronic_dielectric_constant": 3.98, "static_dielectric_constant": 18.3, "mean_born_charges_e": {"Ge": 3.78, "O": -2.32, "Ta": 6.06, "Ti": 4.88}}, "run_times": ["r²SCAN+rVV10 relaxation, perturbation theory with a field and Allen–Feldman sums in our DFT code (102 atoms): 765 s on 16 vCPUs (AMD EPYC)."]}